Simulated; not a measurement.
{"formula": "BaY2ZnO5", "space_group": "Pnma", "property": "relaxed structure and ground state", "method": {"name": "PBE0", "program": "dft", "in_general": "The crystal is relaxed with density functional theory in a plane-wave PAW code, using PBE0, a hybrid functional with a quarter of exact exchange, with spin. DFT starts from a learned potential's guess (PET-MAD or PET-OMat) where that lies near the starting structure, and from the starting structure too where the guess goes far. A few collinear magnetic orders are tried wherever a moment survives, and the relaxation keeps the starting symmetry unless such an order lowers it. All this is at 0 K, for perfectly ordered crystals, without zero-point energy, spin–orbit coupling, a Hubbard U or long-range dispersion forces. Here r²SCAN relaxes each crystal first and searches its magnetic orders. PBE0 then relaxes it again on a coarser k-mesh, and its energy is corrected to the usual mesh by the change that r²SCAN shows between the two. In HSE06, where we tested it, that leaves an error of about 2 meV per atom in an insulator, and up to 20 in a metal. Where both functionals give a crystal no moments and a gap of over 0.15 eV, and r²SCAN shows that the coarser mesh displaces its structure, that is corrected in the same way."}, "structure": {"cell": {"a": 12.306, "b": 5.696, "c": 7.076}, "sites": [["Ba", "4c", 0.1006, 0.25, 0.0774], ["Y", "4c", 0.2081, 0.25, 0.6195], ["Y", "4c", 0.4257, 0.25, 0.8991], ["Zn", "4c", 0.3499, 0.25, 0.3088], ["O", "4c", 0.3997, 0.25, 0.5741], ["O", "8d", 0.0662, 0.5026, 0.6644], ["O", "8d", 0.2249, 0.4986, 0.3577]], "relaxed_in": "PBE0", "starting_structure": "a measured one from the Crystallography Open Database", "before_relaxation": {"space_group": "Pnma", "cell": {"a": 12.324, "b": 5.706, "c": 7.068}, "sites": [["Ba", "4c", 0.0996, 0.25, 0.0767], ["Y", "4c", 0.2063, 0.25, 0.622], ["Y", "4c", 0.4266, 0.25, 0.8956], ["Zn", "4c", 0.3495, 0.25, 0.3058], ["O", "4c", 0.394, 0.25, 0.575], ["O", "8d", 0.063, 0.513, 0.667], ["O", "8d", 0.243, 0.52, 0.355]]}}, "values": {"volume_Å3_per_atom": 13.78, "density_g_per_cm3": 6.17, "formation_energy_eV_per_atom": -3.009, "band_gap_eV": 5.48, "least_direct_gap_eV": 5.48, "magnetic_order": "none"}, "measured": ["Measured at an unlisted temperature: a = 12.324 Å, b = 5.706 Å and c = 7.068 Å (Michel and Raveau, Journal of Solid State Chemistry, 1983; COD 1001250). The relaxed volume is 0.2% smaller. In the measured cell, the relaxed fractional coordinates put every atom within 0.26 Å of its measured place."], "notes_on_the_results": {"notes": ["Relaxed BaY₂ZnO₅: space group Pnma, 36 atoms in the primitive cell, 13.78 Å³ per atom, 6.17 g/cm³", "Neighbours: Ba has 11 O at 2.69 to 3.28 Å and 1 Zn at 3.19 Å. Y1 and Y2 have 7 O at 2.29 to 2.38 Å and 1 Zn at 2.81 to 3.05 Å. Zn has 5 O (1 at 1.97, 2 at 2.02 and 2 at 2.12 Å) and 2 Y at 2.81 and 3.05 Å [ZnO₅ square pyramid]. O1 has 1 Zn at 1.97 Å, 2 Y at 2.32 and 2.38 Å and 3 Ba (1 at 2.69 and 2 at 2.85 Å). O2 and O3 have 1 Zn at 2.02 to 2.12 Å, 3 Y at 2.29 to 2.36 Å and 2 Ba at 2.88 to 3.28 Å. The shortest Y–Y distance is 3.33 Å, Ba–Y 3.50 Å and Ba–Ba 3.93 Å.", "DFT ends in this structure both from the starting structure and from a learned potential's guess.", "Formation energy: −3.009 eV per atom, from bcc Ba (space group Im-3m), hcp Y (space group P6_3/mmc, ferromagnetic in the lowest state that our search found in PBE0, unlike the real metal), hcp Zn (space group P6_3/mmc) and O₂ molecules.", "Magnetism: no moments.", "r²SCAN had relaxed the crystal to 13.83 Å³ per atom.", "Band gap (PBE0): 5.48 eV, direct, at Γ. On this structure r²SCAN's gap is 3.69 eV, and direct."]}, "run_times": {"this_calculation": ["The learned potential PET-MAD, first guess at the structure, which DFT may not use (36 atoms): 11 s on 4 vCPUs (Intel Xeon).", "r²SCAN single point, 4 runs (36 atoms): from 10 s (80 k-points) to 22 s (24 k-points, spin-polarised) on 16 vCPUs, summing to 73 s.", "r²SCAN single point (36 atoms, 8 k-points): 11 s on 4 vCPUs (AMD EPYC).", "r²SCAN relaxation, 2 runs (36 atoms): 10 s (18 k-points, 6 steps) and 20 s (24 k-points, 5 steps) on 16 vCPUs.", "PBE0 relaxation (36 atoms, 8 k-points, 4 steps): 45 s on 16 vCPUs (AMD EPYC).", "r²SCAN single point with band energies, 3 runs (36 atoms, 24 k-points): from 8 s (bands at 12 k-points) to 28 s (bands at 58 k-points) on 16 vCPUs (AMD EPYC), summing to 45 s.", "r²SCAN single point with band energies (36 atoms, 24 k-points, bands at 6 k-points): 16 s on 4 vCPUs (AMD EPYC).", "PBE0 single point with band energies (36 atoms, 18 k-points, bands at 3 k-points): 42 s on 16 vCPUs (AMD EPYC).", "Together these used 65 vCPU-minutes."]}}